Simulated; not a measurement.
{"formula": "BiScF6", "space_group": "R-3", "property": "band gap under pressure", "method": {"name": "r²SCAN, from cells of slightly less and more volume with the shape and atoms relaxed, at 0 K", "program": "dft", "known_error": "In our tests of r²SCAN on nine mostly stiff crystals without moments, the gap's dE/d ln V was on average 1.0 eV from the measured one and its dE/dP 7 meV per GPa, though a soft crystal's error per GPa can be many times that."}, "notes": ["The slopes leave out spin–orbit coupling, which can change them.", "The remaining notes are on the crystal's structure and ground state.", "Without spin–orbit coupling, the gap in r²SCAN of a compound of Pb, Bi or Po can be far wider than the real one, as it is in PbTe and Bi₂Te₃.", "With spin–orbit coupling a gap in r²SCAN is usually too narrow, so it needn't be nearer the real one than the gap without."], "caution": "Some of these results are doubtful; see the notes after them.", "values": {"gap_slope_with_pressure_meV_per_GPa": -364, "gap_slope_with_log_volume_eV": 1.4, "least_direct_gap_slope_with_log_volume_eV": 1.13, "hydrostatic_bulk_modulus_GPa": 3.9}, "structure": {"cell": {"a": 5.719, "c": 14.936}, "sites": [["Bi", "3a", 0, 0, 0], ["Sc", "3b", 0, 0, 0.5], ["F", "18f", 0.0215, 0.4123, 0.2451]], "relaxed_in": "r²SCAN", "starting_structure": "a calculated one from the Alexandria database"}, "ground_state": {"method": "r²SCAN", "program": "dft", "energy_above_hull_meV_per_atom": 60, "band_gap_eV": 5.79, "band_gap_with_spin_orbit_eV": 4.69, "magnetic_order": "none"}, "notes_on_the_results": {"notes": ["With 2% less and more volume (steps of 0.02 in ln V), and the shape and atoms relaxed, the pressure changes by +0.07 and −0.09 GPa, which is a bulk modulus of 3.9 GPa. Each 1% of volume changes a by 0.57% and c by −0.14%.", "The r²SCAN gap changes by −26 meV when squeezed and by +30 meV when stretched, so dE/d ln V is 1.40 eV and dE/dP is −364.2 meV per GPa.", "The least direct gap changes by −22 meV when squeezed and by +23 meV when stretched, so its dE/d ln V is 1.13 eV and its dE/dP is −293.7 meV per GPa.", "Its elastic constants give a hydrostatic bulk modulus of 3.1 GPa instead, so the modulus and any slopes are rough."]}, "run_times": {"this_property": ["r²SCAN relaxation in a fixed cell, 5 runs (8 atoms, 320 k-points): from 6 s (1 step) to 9 s (4 steps) on 16 vCPUs (AMD EPYC), summing to 35 s.", "r²SCAN single point with band energies, 3 runs (8 atoms, 4×4×4 k-mesh, bands at 44 k-points): 7 s each on 4 vCPUs (AMD EPYC), summing to 21 s.", "Together these used 11 vCPU-minutes."]}}